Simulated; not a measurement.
{"film": "amorphous Ge₂As₃Se₅", "guest": "Y", "charge": "+1", "method": "Plane-wave PAW DFT in our DFT code, at Γ, in fixed periodic cells with one added atom of the guest. Many starts were proposed by a learned potential, and r²SCAN found every structure here, with a cutoff of 330 eV, coarse grids and a held total spin. Energies are single points at those structures, with a free spin and the program's search for lower electronic states, in r²SCAN, r²SCAN+rVV10 and PBEsol at 570 eV, and in HSE06 and DD-PBE0 at 510 eV. (The cutoffs are smooth, and the program's warnings quote their upper ends, 10% higher.) Another method may prefer another site, spin or path than r²SCAN's. DD-PBE0 is PBE0 with 1/ε∞ of exact exchange, here 0.14. A full shell with a wide gap was tested for a magnetic state only in r²SCAN. There is no spin–orbit coupling, and no thermal or zero-point term. A cell's highest filled and lowest empty Kohn–Sham levels are given where they lie at the guest, shifted for its images, which can put them outside the gap.", "cells": "The film is modelled by 6 periodic cells, with no surface, which were chosen from 10 for a low energy and a wide gap. First a learned NEP potential quenched them from the melt at a median rate of about 0.5 K/ps under 0.3 GPa, and the learned PET-MAD-S 1.6 annealed those. r²SCAN, in an earlier build of our DFT code, then aged each by keeping whichever of over 100 local disturbances lowered it, and r²SCAN+rVV10 relaxed it to zero stress. This record uses 2 of them.", "check_against_measurements": "This film and charge haven't been checked. In the method's main check, which it missed, singly charged ions' barriers in SiO₂ and As₂Se₃ were about a quarter too low. Six looser comparisons were from 56% too low to 31% too high, and four disputed or doubtful measurements were missed by factors of 2 to 9.", "known_errors": "Cells' barriers scatter by a median 21% of their mean. A missed chain leaves a barrier too high, and a missed site too low. Searched twice as hard from another seed, 11 barriers under 2.8 eV moved by a mean of 7% (37% at worst). Higher ones are usually too high: 11 moved by a mean of 12% (39% at worst), mostly downwards. The RPA, at r²SCAN's structures, differed from 113 full shells' barriers by a mean of 4%, and VASP's r²SCAN from 14 barriers by 1%. In cells four times as large, 9 barriers at charge +1 moved by a mean of 1.4%, and 3 other saddles weren't found again. Real films have rarer and deeper traps, and other defects, than a few small cells do.", "film_alone": {"atoms_in_a_cell": {"As": 30, "Ge": 20, "Se": 50}, "density_g_per_cm3": 4.48, "r²SCAN_permittivity_at_Γ_as_a_median_of_three_cells": {"static": 9.21, "optical": 6.99}, "gap_at_Γ_eV": {"r²SCAN": 1.32, "r²SCAN+rVV10": 1.31, "PBEsol": 1.06, "HSE06": 1.78, "DD-PBE0": 1.85}, "flaws_summed_over_these_cells": {"As with 4 bonds": 1, "Ge with 3 bonds": 2, "Ge with 2 bonds": 2, "Se with 3 bonds": 3, "Se with 1 bonds": 2}}, "definitions": "A cell's barrier is the highest top on the lowest chain of hops found that takes the guest from its lowest site to a site at least 10 Å away, and counts from the lowest site. The search, in r²SCAN, pulled the guest from the low sites in many directions, ran elastic bands between some of them, converged the saddles that mattered, and relaxed to both sides of each. The other methods were run only at the first site and r²SCAN's one or two highest tops, so they can miss their own highest. It's that atom's own barrier, with no field and no other defect. The charge is the whole cell's, and the barrier has no correction for its images. The film's strain energy is that of its atoms as they stand, with the guest taken away, over the untouched film. Its lasting change compares the last site with the first, each emptied and relaxed. Two of the film's atoms count as bonded up to 0.33 Å over their covalent radii's sum, unless both are Si, Ge, B or P and they share two or more N, O or C neighbours. A bond is listed as broken or made only if their distance also changes by over 0.5 Å, and a metal's contacts with metals, Si or Ge aren't listed.", "this_charge's_mean_energy_over_the_stablest_at_mid-gap_eV": {"r²SCAN": 0.0, "HSE06": 0.0}, "mean_barrier_eV": {"r²SCAN+rVV10": 2.73, "PBEsol": 2.42, "HSE06": 2.91, "DD-PBE0": 2.69}, "methods_spread_percent_of_r²SCAN's": 18, "methods_agree_on_the_cells'_order": false, "rates": {"about": "log₁₀ of the rate a second of such a move, from each method's mean barrier, with an assumed prefactor of 10¹³ a second, no field, and the film and the charge unchanged. An error of 0.2 eV is 1.5 powers of ten at 400 °C.", "100 °C": {"r²SCAN": -24.1, "r²SCAN+rVV10": -23.9, "PBEsol": -19.7, "HSE06": -26.3, "DD-PBE0": -23.3, "r²SCAN's_slowest_and_fastest_cells": [-25.7, -22.6]}, "400 °C": {"r²SCAN": -7.6, "r²SCAN+rVV10": -7.4, "PBEsol": -5.1, "HSE06": -8.8, "DD-PBE0": -7.1, "r²SCAN's_slowest_and_fastest_cells": [-8.5, -6.7]}}, "by_cell": {"cell 1": {"search": "84 pulls and 8 bands met 96 sites and 5 converged saddles, in 6,999 force calls, of which the last 4,316 gained little or nothing.", "barrier_eV": {"r²SCAN+rVV10": 2.64, "PBEsol": 2.47, "HSE06": 2.86, "DD-PBE0": 2.62}, "r²SCAN": {"lowest_site": {"film's_bonds_changed": {"broken": {"As–Se": 1, "Ge–Se": 1}, "made": {"As–Se": 1, "Ge–Se": 1}}, "neighbours_Å": "Se 2.84, Se 2.89, Se 3.01, As 3.03, Se 3.10, As 3.11, Se 3.14, Se 3.16", "guest's_Bader_charge_e": 1.9, "cell's_moment_μB": 0, "film's_strain_energy_eV": 1.58, "atoms_within_3.6_Å_of_the_guest_xyz": "Se -2.81 0.42 -0.09; Se 1.44 -1.19 2.20; Se -1.39 -2.66 0.24; As -0.63 1.63 2.48; Se 2.42 1.28 -1.46; As 0.64 2.90 -0.91; Se -0.79 -0.68 -2.96; Se 2.12 -2.06 -1.11"}, "highest_top": {"distance_from_the_lowest_site_Å": 8.9, "film's_bonds_changed_since_then": {"broken": {"Ge–Se": 1}, "made": {"As–Se": 2, "Ge–Se": 1}}, "neighbours_Å": "Se 2.68, Se 2.77, Se 2.89, Se 2.95", "guest's_Bader_charge_e": 1.95, "cell's_moment_μB": 0, "film's_strain_energy_eV": 2.41, "atoms_within_3.6_Å_of_the_guest_xyz": "Se -2.15 -0.35 1.56; Se 1.68 1.26 1.82; Se 1.13 -2.60 -0.54; Se 2.11 0.64 -1.96"}, "hops": [{"top_eV": 1.98, "neighbours_at_the_top_Å": "Se 2.71, Se 2.89, Se 2.94, Se 2.95, Se 2.98, Ge 3.14, As 3.17", "next_site_eV": 1.31, "neighbours_there_Å": "Se 2.80, Se 2.85, Se 2.89, Se 2.92, As 2.95, Se 2.98, As 3.32", "guest_moves_Å": 4.8, "film's_largest_move_Å": 1.1, "lesser_sites_passed": 1}, {"top_eV": 2.36, "neighbours_at_the_top_Å": "Se 2.73, Se 2.74, Se 2.93, As 2.94, As 3.16, Se 3.68", "next_site_eV": 1.77, "neighbours_there_Å": "Se 2.77, Se 2.89, Se 2.96, Se 2.99, Se 3.00, As 3.03", "guest_moves_Å": 2.7, "film's_largest_move_Å": 1.6, "lesser_sites_passed": 2}, {"top_eV": 2.0, "top_is": "the highest point of a pull or a band, as no saddle converged", "neighbours_at_the_top_Å": "Se 2.77, Se 2.87, Se 2.87, Se 2.93, As 3.11, Ge 3.33", "next_site_eV": 1.65, "neighbours_there_Å": "Se 2.77, Se 2.90, Se 2.91, Se 2.98, Se 2.99, As 3.04", "guest_moves_Å": 0.1, "film's_largest_move_Å": 0.9}, {"neighbours_at_the_top_Å": "Se 2.68, Se 2.77, Se 2.89, Se 2.95", "next_site_eV": 1.33, "neighbours_there_Å": "Se 2.71, Se 2.83, Se 2.90, Se 3.01, Se 3.05, Se 3.14, Ge 3.29", "guest_moves_Å": 4.0, "film's_largest_move_Å": 1.9, "lesser_sites_passed": 1}], "film's_bonds_changed_at_the_end": {"broken": {"Ge–Se": 2}, "made": {"As–Se": 1, "Ge–Se": 1}}, "lasting_change_in_the_film_eV": 0.0}}, "cell 2": {"search": "5 paths that a learned potential proposed, 277 pulls (86 of them drawing together atoms of the film that had lost a bond) and 7 bands met 195 sites and 45 converged saddles, in 23,735 force calls, of which the last 8,197 gained little or nothing.", "barrier_eV": {"r²SCAN": 2.87, "r²SCAN+rVV10": 2.83, "PBEsol": 2.38, "HSE06": 2.96, "DD-PBE0": 2.76}, "r²SCAN": {"lowest_site": {"film's_bonds_changed": {"broken": {"As–Se": 4, "As–As": 1, "Ge–Se": 2, "Se–Se": 1}, "made": {"As–Se": 4, "As–As": 1, "Ge–Se": 2}}, "guest's_Bader_charge_e": 1.95, "cell's_moment_μB": 0, "film's_strain_energy_eV": 2.18, "atoms_within_3.6_Å_of_the_guest_xyz": "Se 1.32 2.42 -0.14; Se 1.33 -1.45 -2.09; Se -2.08 -1.99 0.22; Se 1.57 -1.95 1.44; Se -1.37 1.09 -2.34; Se -0.90 0.64 2.74; As 0.52 2.68 -2.33"}, "highest_top": {"distance_from_the_lowest_site_Å": 5.8, "film's_bonds_changed_since_then": {"broken": {"As–Se": 3, "As–As": 1, "Ge–Se": 2}, "made": {"As–As": 1, "As–Se": 3, "Ge–Se": 2}}, "neighbours_Å": "Se 2.77, As 2.77, Se 2.96, As 2.97, Se 3.13, As 3.17, Se 3.43, Se 3.54", "guest's_Bader_charge_e": 1.89, "cell's_moment_μB": 0, "film's_strain_energy_eV": 2.71}, "hops": [{"top_is": "the highest point of a pull or a band, as no saddle converged", "neighbours_at_the_top_Å": "Se 2.68, Se 2.76, Se 2.83, Ge 2.86, Se 2.91, Se 3.04", "next_site_eV": 0.15, "guest_moves_Å": 0.2, "film's_largest_move_Å": 3.8, "lesser_sites_passed": 4}, {"top_eV": 2.73, "neighbours_at_the_top_Å": "Se 2.67, Se 2.73, Se 2.79, Se 2.90, Se 2.94", "next_site_eV": 1.51, "neighbours_there_Å": "Se 2.66, Se 2.73, Se 2.82, Se 2.98, Se 3.03, Se 3.26", "guest_moves_Å": 2.0, "film's_largest_move_Å": 4.1, "lesser_sites_passed": 2}, {"top_eV": 2.49, "neighbours_at_the_top_Å": "Se 2.64, Se 2.69, Se 2.82, Se 2.83, Se 3.06", "next_site_eV": 1.4, "neighbours_there_Å": "Se 2.71, Se 2.88, Se 3.09, Se 3.10, As 3.13, Se 3.15, Se 3.41", "guest_moves_Å": 2.4, "film's_largest_move_Å": 3.6, "lesser_sites_passed": 4}, {"top_eV": 2.59, "neighbours_at_the_top_Å": "Se 2.67, Se 2.67, Se 2.92, Se 3.06, As 3.16, As 3.54", "next_site_eV": 1.96, "neighbours_there_Å": "Se 2.69, Se 2.82, Se 2.92, Se 2.98, Se 3.00, As 3.12", "guest_moves_Å": 2.6, "film's_largest_move_Å": 2.5, "lesser_sites_passed": 4}, {"top_eV": 2.87, "neighbours_at_the_top_Å": "Se 2.77, As 2.77, Se 2.96, As 2.97, Se 3.13, As 3.17, Se 3.43, Se 3.54", "next_site_eV": 1.72, "neighbours_there_Å": "Se 2.69, Se 2.87, Se 2.92, Se 2.99, Se 3.04, As 3.30, As 3.54", "guest_moves_Å": 8.0, "film's_largest_move_Å": 2.9, "lesser_sites_passed": 9}, {"top_eV": 2.65, "neighbours_at_the_top_Å": "Se 2.71, Se 2.78, Se 2.93, Se 2.96, Se 2.98, Ge 3.12, Ge 3.14, Se 3.31", "next_site_eV": 2.17, "neighbours_there_Å": "Se 2.76, Se 2.80, Se 2.88, Se 2.89, Se 3.05, Se 3.05, Ge 3.08, Ge 3.29", "guest_moves_Å": 3.3, "film's_largest_move_Å": 0.9, "lesser_sites_passed": 1}], "film's_bonds_changed_at_the_end": {"broken": {"As–Se": 3, "As–As": 1, "Ge–Se": 4}, "made": {"As–Se": 5, "As–As": 1, "Ge–Se": 3}}, "lasting_change_in_the_film_eV": 1.06}}}, "doubts": ["Some of these results are doubtful; see the notes after them."], "notes_on_the_results": {"doubts": ["At the lowest site in cell 1, the guest binds to or undoes a flaw of the cell's own (As with 4 bonds, Ge with 2 bonds, Se with 1 bonds), which may hold some of the charge, and may be rarer in a real film.", "At the lowest site in cell 2, the guest binds to or undoes a flaw of the cell's own (Ge with 3 bonds, Se with 1 bonds, Se with 3 bonds), which may hold some of the charge, and may be rarer in a real film.", "In cell 2 the guest leaves the film damaged, so a lower way probably exists, which may be a collective one."]}, "run_times": ["further relaxations at one charge, in r²SCAN at the searches' cutoff, in our DFT code, 2 runs (101 atoms): 183 to 187 s each on one H100.", "a stretch of the search for hops, in r²SCAN at the searches' cutoff, in our DFT code, 3 runs (101 atoms): 441 to 2,044 s each on one H100.", "bands that could complete a lower chain, in r²SCAN at the searches' cutoff, in our DFT code (101 atoms): 88 s on one H100.", "single points in r²SCAN, with the search for lower states, in our DFT code, 8 runs (100 to 101 atoms): 364 to 2,848 s each on 8 vCPUs (AMD EPYC 9755).", "single points in r²SCAN, then r²SCAN+rVV10, then PBEsol, with the search for lower states, in our DFT code, 5 runs (101 atoms): 655 to 2,597 s each on 8 vCPUs (AMD EPYC 9755).", "single points in HSE06, then DD-PBE0, with the search for lower states, in our DFT code, 5 runs (101 atoms): 47 to 105 s each on one H100.", "relaxations of the film with the guest taken out, in r²SCAN at the searches' cutoff, in our DFT code, 2 runs (100 atoms): 927 to 1,251 s each on 4 vCPUs (AMD EPYC 9755).", "searches for saddles and their ends with a learned potential, and not DFT, 2 runs (101 atoms): 609 to 753 s each on one shared H100.", "saddles from proposed paths, in r²SCAN at the searches' cutoff, in our DFT code (101 atoms): 320 s on one H100."]}